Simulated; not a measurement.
{"formula": "CrSn2F6", "space_group": "P-1", "property": "Mössbauer parameters", "of": {"nucleus": "119Sn"}, "method": {"name": "r²SCAN+rVV10", "program": "dft", "known_error": "In our tests its isomer shifts missed 27 measured ones by 0.12 mm/s on average, and its splittings were typically a quarter off, and too large for tin(II)."}, "notes": ["The parameters are for atoms at rest. Velocities are for the γ ray of 23.87 keV. They are calculated without the U, on the structure and in the magnetic order that r²SCAN+U+rVV10 gave. The splitting has the sign of eQVzz, for the excited level's tabulated quadrupole moment Q of −132 mb (Stone, IAEA, INDC(NDS)-0833, 2021).", "The hyperfine field rests on the calculated magnetic order, leaves out its orbital and dipolar parts, and isn't given as a value. At Sb in Pd₂MnSb it was 15% too large (Phys. Rev. C 13, OSTI 7362589).", "The isomer shift is against CaSnO₃ or SnO₂, from the density at the nucleus by a straight line that is fitted to the measured shifts of 27 sites. How well it ranks similar crystals hasn't been tested.", "Spin–orbit coupling is left out, which can move the gradients at and beside Sn. In our tests it moved some heavy elements' by next to nothing, and Bi's in Bi₂Se₃ by over half.", "The gradients are those of the magnetic state, whose order, uneven filling of the orbitals or slight distortion can give a site a gradient or an asymmetry that the structure's symmetry forbids.", "The remaining notes are on the crystal's structure and ground state.", "In our tests on five chlorides and bromides, the gap in r²SCAN with a U was up to 1.5 eV too narrow. We have tested no fluoride, whose gap may be several eV too narrow.", "r²SCAN+U+rVV10 can choose the wrong magnetic order, or give one to a crystal that really has none."], "caution": "The crystal's structure or ground state is in some doubt; see the notes after the results.", "values": {"sites": {"Sn": {"isomer_shift_mm_per_s": 3.84, "quadrupole_splitting_mm_per_s": 1.53, "Vzz_1e21_V_per_m2": -18.3, "asymmetry": 0.16, "Vzz_axis": "at 26° to its shortest bond (to F)", "contact_hyperfine_field_T": null}}}, "structure": {"cell": {"a": 4.333, "b": 5.299, "c": 6.578, "alpha": 111.66, "beta": 98.27, "gamma": 91.94}, "sites": [["Cr", "1a", 0, 0, 0], ["Sn", "2i", 0.3865, 0.3245, 0.6703], ["F", "2i", 0.2232, 0.3261, 0.2355], ["F", "2i", 0.303, 0.7743, 0.0847], ["F", "2i", 0.2857, 0.8573, 0.5387]], "relaxed_in": "r²SCAN+U+rVV10 (U = 1 eV on Cr)", "starting_structure": "a calculated one from the Alexandria database"}, "ground_state": {"method": "r²SCAN+U+rVV10", "program": "dft", "energy_above_hull_meV_per_atom": 110, "magnetic_order": "antiferromagnetic", "kind_of_order_is_decided_in_this_method": false}, "notes_on_the_results": {"notes": ["At Sn the calculation gives a contact hyperfine field of size 6.2 T.", "By Löwdin's projections, Sn's valence shell holds 1.80 s and 1.08 p electrons, of which the p orbital along the axis of Vzz holds 0.47 electrons, and the two across it 0.31 each on average. These counts move charge from anions to cations, so they compare only between sites with like neighbours, and to about 0.03 electron. In our tests an imbalance of under 0.2 electron followed the gradient poorly. In a few test crystals an s electron was worth about +3.6 mm/s of shift, and a p electron −0.4.", "The remaining notes are on the crystal's structure and ground state.", "Started from a learned potential's guess instead, DFT relaxes the crystal into another form, with space group P-1 and 15.39 Å³ per atom, which is 16 meV per atom lower, and which the energy above the hull doesn't count.", "The electrons with a U may settle in several states, and this is the lowest that a search found in this cell."]}, "run_times": {"this_property": ["r²SCAN+rVV10 single point, 3 runs (18 atoms, spin-polarised): from 19 s (36 k-points) to 55 s (175 k-points) on 16 vCPUs (AMD EPYC), summing to 2.0 min.", "r²SCAN+rVV10 single point with electric field gradients (18 atoms, 175 k-points, spin-polarised): 39 s on 16 vCPUs (AMD EPYC).", "Together these used 42 vCPU-minutes."]}}